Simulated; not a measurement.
{"film": "Mo3Si", "face": "Mo₃Si(110)", "precursor": "MoF6", "co_reactants": ["SiH3CH3"], "about": "A calculated cycle of thermal atomic layer deposition (ALD), in growth on one face of the film itself, so it says nothing of nucleation on another material. Its values are calculated, and use a measurement only where they say so. The precursor and the process may never have been tried, and volatility wasn't calculated. * marks an adsorbed species, (g) a gas and (s) a solid. Formulas show which atoms are joined, and no multiple bonds.", "caveat": "In rev-vdW-DF2's tests of this slab with Cl, CO and an adatom, a finer k-mesh than the energies' moved an energy of adsorption by up to 0.008 eV (0.5%), a wider cell (where the site was the same) by 0.005 eV (0.3%), and more held layers by 0.05 eV (3.1%), where the percentages are of those energies' mean size.", "series": ["Thermal ALD on Mo₃Si(110) with SiH3CH3, in which the metal's precursor changes", "Thermal ALD on Mo₃Si(110) from MoF6, in which the co-reactant changes", "Thermal ALD from MoF6 and SiH3CH3, in which the film or its face changes"], "conditions": "MoF6 at 10 Pa for 2 s, then SiH3CH3 at 100 Pa for 10 s, each followed by 5 s in vacuum.", "method": {"slab": "The slab was cut from the crystal at rev-vdW-DF2's lattice (a = 4.891 Å), and is 6.7 Å thick, with its lowest 44% of atoms held and Si outermost. In rev-vdW-DF2 it had the lowest surface energy of 15 endings of 5 low-index faces that aren't polar, each in its smallest cell, at chemical potentials midway between those of the film's equilibria with its two neighbouring solids.", "dft": "Plane-wave PAW DFT in our DFT code. Each adsorbed fragment and each step was calculated alone on a slab about 11 to 14 Å wide. Learned potentials proposed poses and paths, and rev-vdW-DF2 gave the structures and the adsorbates' harmonic vibrations. r²SCAN+rVV10, optB88-vdW and RPBE are single points on those. optB88-vdW is close kin to rev-vdW-DF2, so their agreement shows little. RPBE has no dispersion, and can leave a molecule unbound on those structures, which acts as a false barrier to its landing, so its kinetics means little for bulky precursors.", "network": "The steps were listed by rule: the loss of each ligand, the scissions of small fragments, chosen transfers of H and of ligands, and the ways to volatile products. A step outside that list may be faster. A metal complex or silane that any of our cycles doses is taken only in the pose in which it lands, even where a step makes it on the face. Some have a form that is lower by 0.2 to about 2 eV, so such a step can be far too slow. No step here joins C* to C2*, which can matter. ", "rates": "Harmonic transition-state theory, on the adsorbates' own modes less a saddle's lowest, with those under 50 cm⁻¹ raised to that, and ideal gases with their full entropy. There's no tunnelling, and equivalent paths count once. Diffusion and a molecule's landing in its adsorbed state are assumed to have no barrier. An atom joins or leaves a solid, with no barrier, as a bare adatom. On a flat face a lone one usually lies well above the solid, so the last ligand may leave more easily at a real step or island. A metal atom can also do so with one of the face's O, as at a kink, and in a further run with one halogen. Either can give etching, which may or may not be real. Where DFT's layers of a compound film's own elements, or of Al or Zn, gather into islands, atoms also pass straight between those and the solids, which can speed etching as well as growth, though a step's values are a lone adatom's. Other atoms first have to leave theirs.", "simulation": "Our own mean-field rate equations, with 15 sites a nm² and nothing fitted to measurements, ran from the clean face for up to 100 cycles. Residues can go on building up for thousands, so even a growth that isn't marked as still changing may later fall, or stop. By-products never return, one with a metal, Si or B but no C or H leaves no faster than its vapour pressure in that functional allows (where it isn't also a reactant, and the calculated solids and 100 Pa of O2 can make it up; RPBE's is often many powers of ten above the others', and can give false etching), and the face keeps its structure. In a cycle, residues stay on top and block the face, and a solid that their chemical potentials favour is only noted. The precursor was also run by itself, on the steps that all its cycles on this face share, and once more with its metal's carbides, nitrides, oxides and phosphides free to grow and one atomic layer of the film within reach. Any carbon of its own can also become graphite, with no barrier, in a third such run, and in no other. In those three its own O, and its N except on a nitride, are crowded as its other fragments are. No other solid has a surface of its own, so the model can miss the growth of an oxide that ends a real window. The cycles ended sooner only where they repeated exactly, or were very slow to integrate. Any others are marked as still changing if their deposit varied by over 5% plus 0.005 atoms a nm² in the last 30, unless they swing. A swing's mean can depend on the time steps. The metal and each calculated compound of the film's two elements can grow, with no barrier to nucleation or to mixing, though a bare metal atom reaches a compound only through its pure solid, and one atomic layer of the earlier film can react in each cycle, or in the whole of a reactant's run by itself. Many windows rest on that depth. Si or B that nothing takes up stays adsorbed, so its dose limits itself by assumption. Bare foreign adatoms that are under 1e-20 a site name no solid, unless the face also holds islands of them, or bare carbon chains.", "crowding": "A fragment's binding weakens as in DFT's layers of it, or of one with the same two or more atoms other than H, and steeply beyond the densest, which a small cell can make too sharp for a large ligand. Any other, and NH3, is raised by the layer's spreading pressure times its van der Waals footprint, and if it's volatile by at most its binding. Any attraction in DFT's layers is left out, unless single atoms gather into islands. A gas with a calculated vapour pressure counts as volatile above 1e-4 Pa, a sharp switch that can itself start or stop the growth. Only this cycle's own layers lend their curves, so another cycle on this face may crowd the same fragment differently. A molecule that may lie on top of the layer takes almost no room, so one that evaporates slowly can pile up past a layer. A metal complex's saddle is raised as its reactants are, and any other by the mean of its two sides. There are no hydrogen bonds between unlike species, so NH3 and H2O are hindered too much. In 5678 of our rev-vdW-DF2 calculations of a fragment or a saddle in a layer of another, made after this rule was chosen, the mean rise was 0.52 eV, and 0.80 eV by this rule, whose mean error was 0.50 eV (77% of the rises' mean size). 40% of those layers were of O, CO, Cl or F, and 75% on pure metals. A full layer can jam, since a step's products need their whole size in it, which can give a false lack of growth. Growth can be very sensitive to those sizes: making one residue 7% smaller cut one cycle's a hundredfold, and giving fragments that differ only in H their own sizes, in place of one, moved some onsets by over 200 K, in several functionals alike. The model also assumes that H crowds only H, that bare metal atoms crowd only each other, that a co-reactant's own O, N, halogen, Si, B, Al or Zn species crowd only each other (but for O beside a halide or oxide precursor), and that all the rest crowd each other. In DFT's layers those groups do crowd each other. The assumption stands in for a real layer's defects and for reactions on top of it, so the groups' amounts can add up to more than a real face holds. One further run has a single group."}, "checks_against_measurements": ["This model missed our pass mark against published processes (70% of each outcome right, and temperatures within 50 K, better than guessing their median and 75% in order). So did an earlier version, whose cases guided its changes. It ran at its own doses, on flat faces, and is fitted to no case, but wasn't built blind to any. Growth counted, self-limited or not, at any temperature that the paper tried, unless one foreign solid stayed favoured. The figures are rev-vdW-DF2's. Its new cases are too few for a pass. Of 6 processes that grew the metal, it grew it in 3, but all of those are just old cases with one more dose. In 6 that grew an oxide or a nitride, it grew no metal, but nothing else either. For 7 precursors, its temperatures of decomposition were a mean 219 K from the published ones (42% of the absolute temperature; +162 K with its sign), or 120 K (23%; +40 K) if their carbon can become graphite, against 85 K for guessing their median. Many of the published ones are only upper bounds, and one is disputed. On the old cases, which are no test of the changes, it grew the metal in 19 of the 24 that did (RPBE in 4, and rev-vdW-DF2 in 2 if every adsorbate crowds every other), and wrongly in 3 of the 11 that didn't. It was off by 78 K (16%; +58 K) in 18 lowest reported temperatures of growth, against 47 K for guessing, and by 267 K (50%; +255 K) in 8 of decomposition, or 126 K (24%; +37 K) with graphite, against 86 K. Temperatures outside 50 to 650 °C count as those ends, and without graphite 9 of the 15 precursors didn't decompose below 650 °C. Most of the processes that grew the metal burn the ligands of Ru, Rh or Ir, and none confirms the model's growth from a chloride, or of a silicide or an aluminide.", "Against the tabulated enthalpies of 26 whole reactions of 12 precursors (halides, carbonyls and RuO₄), for each molecule of precursor, the mean absolute error was 1.57 eV (47% of the mean size) in rev-vdW-DF2, 1.59 (47%) in r²SCAN+rVV10, 1.94 (57%) in optB88-vdW and 1.76 (52%) in RPBE. Every one was too far uphill in every method, so the methods' spread doesn't show this error. VASP repeated three of them in all but RPBE, and was a further 0.05 to 0.36 eV uphill (2% to 13% of the error). In rev-vdW-DF2, 93 differences between them of over 0.3 eV (5.1 on average) were 15% off, and 95% had the right sign. So rev-vdW-DF2 missed our pass mark (0.5 eV and 15%). For 3 that burn two precursors' ligands, the mean absolute error was 5.53 eV (8.9% of the mean size) in rev-vdW-DF2, 4.46 (7.1%) in r²SCAN+rVV10, 5.67 (9.1%) in optB88-vdW and 4.88 (7.8%) in RPBE. So rev-vdW-DF2 missed our pass mark (the same).", "Against 15 barriers of small molecules on Ru, Rh, Ir and NiAl, derived from measurements (three are those of functionals that match molecular beams, one of them RPBE), the mean absolute error was 0.41 eV (46% of the mean size) in rev-vdW-DF2, 0.50 (55%) in r²SCAN+rVV10, 0.35 (39%) in optB88-vdW and 0.16 (18%) in RPBE. On average rev-vdW-DF2 put the 7 from the gas 0.56 eV (77%) too low, the 5 splittings on the surface 0.29 eV (31%) too low and the 3 recombinations 0.28 eV (22%) too high. In rev-vdW-DF2, 29 differences between them of over 0.2 eV (0.87 on average) were 58% off, and 86% had the right sign. So rev-vdW-DF2 missed our pass mark (0.2 eV and 25%, with differences under 50% off and 85% right in sign). RPBE met it. Trends between faces are barely tested. No measured case had a halogen, a precursor or a large ligand, or was on Mo or a silicide.", "Against 9 binding energies of H, O and small molecules on Ru, Rh and Ir, derived from measurements, the mean absolute error was 0.33 eV (29% of the mean size) in rev-vdW-DF2, 0.49 (43%) in r²SCAN+rVV10, 0.33 (29%) in optB88-vdW and 0.29 (25%) in RPBE. In rev-vdW-DF2, all of them were too strong. RPBE's error is mostly that of NH₃ and two alkanes, which it binds too weakly or not at all. In rev-vdW-DF2, 7 differences between them of over 0.2 eV (0.61 on average) were 25% off, and 100% had the right sign. So rev-vdW-DF2 missed our pass mark (0.2 eV and 25%, with differences under 50% off and 85% right in sign). Trends between faces are barely tested. No measured case had a halogen, a precursor or a large ligand, or was on Mo or a compound."], "this_network": {"fragments": 50, "steps": {"with a saddle": 73, "with no saddle on their lowest proposed path": 2, "dropped, since a fragment of theirs falls apart by itself": 1}, "layers": 12}, "how_steps_are_given": "Each functional's list is the reaction energy and the barrier (electronic, in eV), and log10 of the rate constant per second at 200, 300 and 400 °C. All are for the bare face, and count from reactants that lie apart, so crowding changes them. A rate is the constant times each reactant's coverage, and a landing's is for one site at its dose's pressure. The bonds and the prefactor are rev-vdW-DF2's, and the prefactor goes with the electronic barrier at 300 °C. The lists of fastest steps rank only scissions, chosen transfers and desorption, and not additions or most other reverse steps, which may be faster.", "cycle": {"simulation": "rev-vdW-DF2's at 350 °C", "outcome": "self-limited growth, off the film's composition, with solid C favoured", "its last cycle's balance for each Mo atom, to two figures, without traces but with side reactions, which an endless supply of gas can make huge": "1.1 MoF6(g) + 5.1 SiH3CH3(g) → MoSi2(s) + 0.12 MoF5(g) + 3.1 SiF2(g) + 2.5 C2H2(g) + 12 H2(g) + 0.14 CH3(g)", "route": "One closed route along that cycle's net flows, for one unit of MoSi2. Others run beside it, so its net reaction needn't be the balance.", "net": {"reaction": "MoF6(g) + 5 SiH3CH3(g) → MoSi2(s) + 3 SiF2(g) + 5/2 C2H2(g) + 25/2 H2(g)", "electronic energy, and free energy at 200, 300 and 400 °C with each gas at 1 bar, in eV": {"rev-vdW-DF2": [6.38, -2.15, -3.62, -5.11], "r²SCAN+rVV10": [8.11, -0.42, -1.89, -3.38], "optB88-vdW": [6.78, -1.75, -3.22, -4.71], "RPBE": [6.8, -1.72, -3.19, -4.69]}, "agreement": "The functionals agree on the sign at 300 °C, where they differ by up to 1.73 eV, or 58% of its mean size.", "by_other_methods": {"about": "Enthalpy at 298 K, partly from measurement. The gases and the solid's free atoms are in each method, in Gaussians, with rev-vdW-DF2's vibrations. The atoms condense by their elements' measured enthalpies of sublimation (CRC Handbook, 2000), and a compound forms from its elements in rev-vdW-DF2. It has no spin–orbit coupling, whose lowering of a heavy atom would put deposition further downhill. No rate or simulation uses it. Against the tabulated enthalpies of 12 reductions of gaseous halides and oxides by H₂, the mean absolute error was 0.46 eV (20% of the mean size) in ωB97M-V, 0.55 (23%) in ωB97M(2) and 0.35 (15%) in CCSD(T). So ωB97M-V missed our pass mark (0.5 eV and 15%). On the 26 reactions by which the slabs' methods were checked, the mean absolute error was 0.72 eV (21% of the mean size) in ωB97M-V, 0.85 (25%) in ωB97M(2) and 0.32 (9.4%) in CCSD(T). On the 3 that burn ligands, the mean absolute error was 1.68 eV (2.7% of the mean size) in ωB97M-V, 1.68 (2.7%) in ωB97M(2) and 0.32 (2.1%) in CCSD(T) (on the 1 that gave a value). No scored case had Rh or Ir.", "enthalpy_at_25_°C_eV": {"CCSD(T)": 2.63, "ωB97M-V": 3.45, "ωB97M(2)": 3.9}}}, "doses": [{"dose": "MoF6", "sum": "MoF6(g) + 5 Si* → MoSi2(s) + 3 SiF2(g)", "steps": [{"step": "MoF6(g) → MoF6*", "rev-vdW-DF2": [-1.98, 0.0, 3.7, 3.7, 3.7], "r²SCAN+rVV10": [-2.59, 0.0, 3.7, 3.7, 3.7], "optB88-vdW": [-2.22, 0.0, 3.7, 3.7, 3.7], "RPBE": [-1.26, 0.0, 3.7, 3.7, 3.7]}, {"step": "MoF6* → MoF5* + F*", "rev-vdW-DF2": [-1.3, 0.56, 5.3, 6.4, 7.1], "r²SCAN+rVV10": [-1.1, 0.92, 1.5, 3.2, 4.4], "optB88-vdW": [-1.13, 0.66, 4.2, 5.5, 6.3], "RPBE": [-0.77, 1.03, 0.3, 2.2, 3.6], "bonds_at_the_saddle": "Mo–F 2.58 Å", "log10_prefactor": 11.3}, {"step": "MoF5* → MoF4* + F*", "note": "In DFT further bonds parted beyond its top.", "rev-vdW-DF2": [-0.73, 0.21, 11.0, 11.4, 11.7], "r²SCAN+rVV10": [-0.6, 0.23, 10.7, 11.2, 11.5], "optB88-vdW": [-0.73, 0.21, 10.9, 11.3, 11.6], "RPBE": [-0.98, 0.12, 12.0, 12.2, 12.3], "bonds_at_the_saddle": "Mo–F 2.96 Å", "log10_prefactor": 13.2}, {"step": "MoF4* → MoF3* + F*", "rev-vdW-DF2": [-0.45, 0.13, 11.2, 11.4, 11.6], "r²SCAN+rVV10": [-0.43, 0.14, 11.1, 11.3, 11.5], "optB88-vdW": [-0.45, 0.13, 11.2, 11.4, 11.6], "RPBE": [-0.55, 0.16, 10.8, 11.1, 11.3], "bonds_at_the_saddle": "Mo–F 3.04 Å", "log10_prefactor": 12.6}, {"step": "MoF3* → MoF2* + F*", "note": "In DFT further bonds parted beyond its top.", "rev-vdW-DF2": [-0.08, 0.08, 12.7, 12.9, 13.0], "r²SCAN+rVV10": [0.05, 0.09, 12.6, 12.8, 12.9], "optB88-vdW": [-0.08, 0.1, 12.5, 12.7, 12.8], "RPBE": [-0.26, 0.0, 13.0, 13.1, 13.1], "bonds_at_the_saddle": "Mo–F 2.54 Å", "log10_prefactor": 13.6}, {"step": "MoF2* → MoF* + F*", "rev-vdW-DF2": [-0.5, 0.07, 11.7, 11.8, 11.9], "r²SCAN+rVV10": [-0.52, 0.09, 11.5, 11.6, 11.7], "optB88-vdW": [-0.49, 0.08, 11.6, 11.8, 11.9], "RPBE": [-0.54, 0.09, 11.5, 11.6, 11.8], "bonds_at_the_saddle": "Mo–F 1.99 Å", "log10_prefactor": 12.4}, {"step": "MoF* → Mo* + F*", "rev-vdW-DF2": [0.46, 1.07, 0.5, 2.5, 3.9], "r²SCAN+rVV10": [0.5, 1.11, 0.0, 2.1, 3.6], "optB88-vdW": [0.44, 1.01, 1.1, 3.0, 4.3], "RPBE": [0.49, 1.1, 0.2, 2.3, 3.7], "bonds_at_the_saddle": "Mo–F 4.24 Å", "log10_prefactor": 11.9}, {"step": "Si* + F* → SiF*", "times": "3", "rev-vdW-DF2": [0.08, 0.58, 6.3, 7.4, 8.2], "r²SCAN+rVV10": [0.03, 0.66, 5.4, 6.7, 7.5], "optB88-vdW": [0.04, 0.57, 6.4, 7.5, 8.2], "RPBE": [0.02, 0.62, 5.8, 7.0, 7.8], "bonds_at_the_saddle": "F–Si 1.85 Å", "log10_prefactor": 12.5}, {"step": "SiF* + F* → SiF2*", "times": "3", "rev-vdW-DF2": [-0.15, 0.45, 7.6, 8.4, 9.0], "r²SCAN+rVV10": [-0.18, 0.47, 7.3, 8.2, 8.8], "optB88-vdW": [-0.2, 0.46, 7.5, 8.3, 8.9], "RPBE": [-0.13, 0.52, 6.8, 7.8, 8.4], "bonds_at_the_saddle": "F–Si 1.85 Å", "log10_prefactor": 12.3}, {"step": "SiF2* → SiF2(g)", "times": "3", "rev-vdW-DF2": [1.95, 1.95, -3.1, 0.3, 2.6], "r²SCAN+rVV10": [2.31, 2.31, -7.0, -2.9, -0.1], "optB88-vdW": [1.92, 1.92, -2.9, 0.5, 2.8], "RPBE": [1.55, 1.55, 1.1, 3.7, 5.6], "log10_prefactor": 17.4}, {"step": "Mo* → Mo(s)", "reaction_energy_eV": {"rev-vdW-DF2": -1.19, "r²SCAN+rVV10": -1.27, "optB88-vdW": -1.19, "RPBE": -1.09}}, {"step": "1/2 Mo(s) + Si* → 1/2 MoSi2(s)", "times": "2", "reaction_energy_eV": {"rev-vdW-DF2": -0.33, "r²SCAN+rVV10": -0.4, "optB88-vdW": -0.3, "RPBE": -0.4}}]}, {"dose": "SiH3CH3", "sum": "5 SiH3CH3(g) → 5/2 C2H2(g) + 25/2 H2(g) + 5 Si*", "steps": [{"step": "SiH3CH3(g) → SiH3CH3*", "times": "5", "rev-vdW-DF2": [-1.43, 0.0, 5.1, 5.0, 5.0], "r²SCAN+rVV10": [-1.54, 0.0, 5.1, 5.0, 5.0], "optB88-vdW": [-1.3, 0.0, 5.1, 5.0, 5.0], "RPBE": [-0.75, 0.0, 5.1, 5.0, 5.0]}, {"step": "SiH3CH3* → SiH2CH3* + H*", "times": "5", "rev-vdW-DF2": [0.02, 0.31, 10.1, 10.6, 10.9], "r²SCAN+rVV10": [-0.05, 0.26, 10.6, 11.0, 11.3], "optB88-vdW": [0.14, 0.38, 9.3, 10.0, 10.4], "RPBE": [0.09, 0.31, 10.0, 10.5, 10.9], "bonds_at_the_saddle": "Si–H 1.82 Å", "log10_prefactor": 13.3}, {"step": "SiH2CH3* → SiHCH3* + H*", "times": "5", "rev-vdW-DF2": [0.12, 0.12, 11.7, 12.0, 12.2], "r²SCAN+rVV10": [0.15, 0.15, 11.3, 11.7, 11.9], "optB88-vdW": [0.13, 0.13, 11.5, 11.8, 12.0], "RPBE": [0.15, 0.15, 11.3, 11.6, 11.9], "bonds_at_the_saddle": "Si–H 2.34 Å", "log10_prefactor": 13.0}, {"step": "SiHCH3* → SiCH3* + H*", "times": "5", "rev-vdW-DF2": [0.25, 0.25, 10.7, 11.3, 11.6], "r²SCAN+rVV10": [0.23, 0.23, 11.0, 11.5, 11.8], "optB88-vdW": [0.31, 0.31, 10.1, 10.8, 11.2], "RPBE": [0.3, 0.3, 10.2, 10.8, 11.3], "bonds_at_the_saddle": "Si–H 2.45 Å", "log10_prefactor": 13.5}, {"step": "SiCH3* → CH3* + Si*", "times": "5", "rev-vdW-DF2": [0.12, 1.04, 1.6, 3.5, 4.8], "r²SCAN+rVV10": [0.2, 1.16, 0.2, 2.4, 3.8], "optB88-vdW": [0.17, 1.1, 1.0, 3.0, 4.3], "RPBE": [0.26, 1.19, 0.0, 2.2, 3.7], "bonds_at_the_saddle": "C–Si 2.21 Å", "log10_prefactor": 12.6}, {"step": "CH3* → CH2* + H*", "times": "5", "rev-vdW-DF2": [0.63, 0.87, 3.8, 5.2, 6.2], "r²SCAN+rVV10": [0.65, 0.94, 3.1, 4.6, 5.7], "optB88-vdW": [0.71, 0.94, 3.0, 4.5, 5.6], "RPBE": [0.88, 1.08, 1.6, 3.4, 4.6], "bonds_at_the_saddle": "C–H 1.76 Å", "log10_prefactor": 12.8}, {"step": "CH2* → CH* + H*", "times": "5", "rev-vdW-DF2": [0.31, 0.49, 9.0, 9.8, 10.3], "r²SCAN+rVV10": [0.35, 0.58, 8.0, 8.9, 9.5], "optB88-vdW": [0.41, 0.54, 8.5, 9.3, 9.9], "RPBE": [0.45, 0.58, 8.1, 9.0, 9.6], "bonds_at_the_saddle": "C–H 1.82 Å", "log10_prefactor": 14.1}, {"step": "2 CH* → C2H2*", "times": "5/2", "rev-vdW-DF2": [-0.38, 0.58, 6.7, 7.8, 8.6], "r²SCAN+rVV10": [-0.45, 0.61, 6.4, 7.6, 8.4], "optB88-vdW": [-0.4, 0.62, 6.4, 7.6, 8.4], "RPBE": [-0.45, 0.59, 6.7, 7.8, 8.6], "bonds_at_the_saddle": "C–C 2.16 Å", "log10_prefactor": 13.0}, {"step": "C2H2* → C2H2(g)", "times": "5/2", "rev-vdW-DF2": [2.3, 2.3, -6.9, -2.8, 0.1], "r²SCAN+rVV10": [2.41, 2.41, -8.1, -3.8, -0.7], "optB88-vdW": [2.2, 2.2, -5.9, -1.9, 0.9], "RPBE": [1.65, 1.65, 0.0, 3.0, 5.0], "log10_prefactor": 17.4}, {"step": "2 H* → H2*", "times": "25/2", "rev-vdW-DF2": [-0.2, 0.04, 13.0, 13.1, 13.1], "r²SCAN+rVV10": [-0.16, 0.1, 13.0, 13.1, 13.1], "optB88-vdW": [-0.27, 0.0, 13.0, 13.1, 13.1], "RPBE": [-0.3, 0.0, 13.0, 13.1, 13.1], "bonds_at_the_saddle": "H–H 1.39 Å", "log10_prefactor": 13.4}, {"step": "H2* → H2(g)", "times": "25/2", "rev-vdW-DF2": [0.38, 0.38, 11.6, 12.2, 12.5], "r²SCAN+rVV10": [0.45, 0.45, 10.9, 11.5, 12.0], "optB88-vdW": [0.32, 0.32, 12.2, 12.6, 12.9], "RPBE": [0.16, 0.16, 13.0, 13.1, 13.1], "log10_prefactor": 15.5}]}]}, "competing_reactions": {"fastest_steps_of_each_reactant_and_ligand": {"MoF6*": [{"step": "MoF6* + SiH3* → MoF5* + SiH3F*", "note": "Its top is the highest of several saddles. In DFT further bonds parted beyond its top.", "rev-vdW-DF2": [-1.59, 0.51, 5.7, 6.7, 7.4], "r²SCAN+rVV10": [-1.41, 0.58, 5.0, 6.1, 6.9], "optB88-vdW": [-1.45, 0.54, 5.4, 6.4, 7.2], "RPBE": [-1.05, 1.07, -0.2, 1.8, 3.2], "bonds_at_the_saddle": "Mo–F 2.04 Å, F–Si 2.13 Å", "log10_prefactor": 11.2}, {"step": "MoF6* → MoF5* + F*", "values": "as above"}, {"step": "MoF6* + Si* → MoF5* + SiF*", "rev-vdW-DF2": [-1.22, 0.73, 4.2, 5.5, 6.5], "r²SCAN+rVV10": [-1.07, 0.99, 1.4, 3.3, 4.6], "optB88-vdW": [-1.09, 0.78, 3.7, 5.2, 6.2], "RPBE": [-0.75, 1.11, 0.2, 2.2, 3.7], "bonds_at_the_saddle": "Mo–F 2.15 Å, F–Si 2.27 Å", "log10_prefactor": 12.0}, {"step": "MoF6* → MoF6(g)", "rev-vdW-DF2": [1.98, 1.98, -5.2, -1.6, 0.8], "r²SCAN+rVV10": [2.59, 2.59, -11.7, -7.0, -3.8], "optB88-vdW": [2.22, 2.22, -7.8, -3.8, -1.0], "RPBE": [1.26, 1.26, 2.5, 4.7, 6.2], "log10_prefactor": 15.7}], "SiH3CH3*": [{"step": "SiH3CH3* → SiH2CH3* + H*", "values": "as above"}, {"step": "SiH3CH3* → SiH3* + CH3*", "rev-vdW-DF2": [0.18, 0.89, 3.2, 4.8, 5.9], "r²SCAN+rVV10": [0.16, 0.88, 3.3, 4.9, 6.0], "optB88-vdW": [0.22, 0.96, 2.4, 4.2, 5.4], "RPBE": [0.23, 0.99, 2.2, 3.9, 5.2], "bonds_at_the_saddle": "C–Si 2.26 Å", "log10_prefactor": 12.6}, {"step": "SiH3CH3* → SiH3CH3(g)", "rev-vdW-DF2": [1.43, 1.43, 2.0, 4.6, 6.3], "r²SCAN+rVV10": [1.54, 1.54, 0.7, 3.5, 5.4], "optB88-vdW": [1.3, 1.3, 3.4, 5.7, 7.3], "RPBE": [0.75, 0.75, 9.2, 10.5, 11.4], "log10_prefactor": 17.1}]}, "the_precursor_alone": {"about": "One dose and purge of the precursor on the clean face at 400 °C, in rev-vdW-DF2's simulation.", "gases_given_off_less_taken_up_per_nm2": {"MoF6(g)": -9.8, "MoF5(g)": 5.2, "SiF4(g)": 3.8, "MoF4(g)": 0.13}, "left_on_each_nm2": {"F*": 18}, "one_of_its_routes": "MoF6(g) → MoF5(g) + F*", "steps": [{"step": "MoF6(g) → MoF6*", "values": "as above"}, {"step": "MoF6* → MoF5* + F*", "values": "as above"}, {"step": "MoF5* → MoF5(g)", "rev-vdW-DF2": [2.89, 2.89, -10.7, -5.5, -1.9], "r²SCAN+rVV10": [3.13, 3.13, -13.2, -7.6, -3.7], "optB88-vdW": [2.91, 2.91, -11.0, -5.7, -2.1], "RPBE": [1.48, 1.48, 4.3, 6.9, 8.6], "log10_prefactor": 19.9}]}, "by_thermodynamics": {"about": "Each reactant's most favourable overall reaction by itself or with the film, whatever its rate, among the calculated solids and this network's gases, by rev-vdW-DF2's free energy at 300 °C.", "MoF6": {"reaction": "3/2 Mo3Si(s) + MoF6(g) → 11/2 Mo(s) + 3/2 SiF4(g)", "electronic energy, and free energy at 200, 300 and 400 °C with each gas at 1 bar, in eV": {"rev-vdW-DF2": [-4.13, -4.45, -4.52, -4.59], "r²SCAN+rVV10": [-4.44, -4.76, -4.83, -4.9], "optB88-vdW": [-4.38, -4.7, -4.77, -4.84], "RPBE": [-3.94, -4.26, -4.34, -4.4]}, "agreement": "The functionals agree on the sign at 300 °C, where they differ by up to 0.49 eV, or 11% of its mean size."}, "SiH3CH3": {"reaction": "11/4 Mo3Si(s) + SiH3CH3(g) → 5/4 Mo5Si3(s) + Mo2C(s) + 3 H2(g)", "electronic energy, and free energy at 200, 300 and 400 °C with each gas at 1 bar, in eV": {"rev-vdW-DF2": [-0.38, -1.69, -1.89, -2.1], "r²SCAN+rVV10": [-0.08, -1.39, -1.59, -1.8], "optB88-vdW": [-0.2, -1.51, -1.71, -1.92], "RPBE": [0.13, -1.18, -1.38, -1.59]}, "agreement": "The functionals agree on the sign at 300 °C, where they differ by up to 0.51 eV, or 31% of its mean size."}}, "decomposition_in_the_gas": {"method": "Single points in Gaussian bases in our DFT code, on PBE0-D3(BJ) structures, for the single steps that a search with the learned potential OrbMol-v2 found likeliest. Saddles have transition-state theory's rates, and bonds that break without one a ceiling, from rejoining at every collision. The rates are for 10 Pa of the vapour in 100 Pa of N2, and are forward ones alone, so less is lost where the products rejoin. Surfaces, chains and routes of several steps aren't counted, and can be far faster. Against 5 measured rates of silanes' and aluminium alkyls' eliminations at high pressure, the rates were off by a mean factor of 18.1 in ωB97M-V, 19.8 in PBE0-D3(BJ) and 86.0 in r²SCAN-D4. As free-energy barriers, in ωB97M-V, 8 differences between them of over 0.2 eV (0.68 on average) were 29% off, and 100% had the right sign. So ωB97M-V missed our pass mark (tenfold, with differences under 50% off and 85% right in sign). No transition metal's rate was checked, nor the slowing at low pressure. These rates aren't in the simulation.", "MoF6": {"fastest_at_400_°C": "MoF6 → MoF5 + F", "log10 of a ceiling on the calculated channels' forward rate per second at 200, 300 and 400 °C": {"ωB97M-V": [-19.4, -12.8, -8.2], "PBE0-D3(BJ)": [-20.0, -13.2, -8.6], "r²SCAN-D4": [-26.0, -18.2, -12.8], "ωB97M(2)": [-21.4, -14.5, -9.6], "CCSD(T)": [-19.9, -13.2, -8.6]}}, "SiH3CH3": {"fastest_at_400_°C": "SiH3CH3 → SiHCH3 + H2", "doubts": ["This molecule is one of the check's. At 915 °C and high pressure, ωB97M-V's rate for single molecules is 1.8 times too slow."], "log10 of the calculated channels' forward rate per second at 200, 300 and 400 °C": {"ωB97M-V": [-14.1, -9.2, -5.7], "PBE0-D3(BJ)": [-12.9, -8.2, -4.9], "r²SCAN-D4": [-12.6, -7.9, -4.7], "ωB97M(2)": [-15.1, -10.0, -6.4], "CCSD(T)": [-14.6, -9.5, -6.0]}}}}, "simulated_growth": {"about": "Simulated every 25 °C. Growth is the metal's atoms a nm² in the last cycle, and counts from 0.15. It's unlimited, as in chemical vapour deposition, if it's over 30 or if a dose of the precursor by itself still deposits over a quarter as much after 200 to 1,900 s of it, on the shared steps, which lack any traps or routes that this cycle's add. That deposit may then still be changing, by tenfold or more. What one reactant deposits otherwise is named at about that share, and etching is a net loss of the metal. Such rates assume an endless supply of gas. Self-limited growth needn't be saturated, since the cycle may clear the residues that stop a reactant by itself. A window is where growth is self-limited, the metal's share of the deposit is within 9 at.% of the film's, the precursor doesn't go on depositing with its residues, and no foreign solid is named. One is named only if it's favoured at the end of every dose (in unlimited growth, of the precursor's), among the elements and the incomplete set of compounds, nearly all binary, that were calculated. The face also has to hold over one atom a nm² of each of its foreign elements, even if only in whole ligands, so a solid may be favoured within a window too. Of several, the one that gains most for each of its atoms is named, though another may be more stable. Where the cycles swing, and no solid passes that test in all of them, one that passes it in over half of them is named. All four functionals put every checked deposition from a halide, a carbonyl or RuO4 too far uphill, by about half of its enthalpy's mean size, so a lack of growth, or etching, may be false even where they agree.", "doubt": "Near or below the simulated amounts of F*, DFT's layers rebuild the face or react, so their saturation is unsure, and a real face may go on reacting. Whether rev-vdW-DF2 has a window rests on which adsorbates are assumed to crowd each other.", "rev-vdW-DF2": {"outcomes": {"50 to 250 °C": "no growth of Mo3Si, with solid C favoured", "275 to 400 °C": "self-limited growth, off the film's composition, with solid C favoured", "425 to 650 °C": "self-limited growth, off the film's composition, with solid C favoured; a dose converts or removes nearly all of the main solid within reach, so the amounts may depend on that assumed depth"}, "°C": [100, 150, 200, 250, 300, 350, 400], "Mo in a cycle": [0.014, 0, 0.0097, 0.081, 0.42, 1.5, 4.0], "Si in a cycle": [0.0092, 0, 0.019, 0.16, 0.84, 2.9, 8.1], "Mo from the precursor alone": [0, 0, 0, 0, 0, 0, 0], "still_changing_in_the_last_cycle": "100 and 150 °C", "at_250_°C_where_the_cycles_give_no_growth": {"left_on_each_nm2": {"Si*": 18, "C2*": 7.4}, "most_limiting_step": "C2H2* → C2H2(g), in the dose and purge of SiH3CH3. Its barrier on the bare face is 2.30 eV. Made ten times faster both ways, it raises the growth a few cycles later from 0.081 to 0.31, the most of 23 tried that pile up no residue. Over the last 20 of 200 more cycles the mean growth is 0.31 with that haste, and 0.081 without."}}, "r²SCAN+rVV10": {"outcomes": {"50 to 275 °C": "no growth of Mo3Si, with solid C favoured", "300 to 400 °C": "self-limited growth, off the film's composition, with solid C favoured", "425 to 650 °C": "self-limited growth, off the film's composition, with solid C favoured; a dose converts or removes nearly all of the main solid within reach, so the amounts may depend on that assumed depth"}, "°C": [100, 150, 200, 250, 300, 350, 400], "Mo in a cycle": [0.022, 0, 0.0058, 0.044, 0.43, 2.0, 6.0], "Si in a cycle": [0.032, 0.016, 0.012, 0.087, 0.85, 4.0, 12], "Mo from the precursor alone": [0, 0, 0, 0, 0, 0, 0], "still_changing_in_the_last_cycle": "100 °C", "at_275_°C_where_the_cycles_give_no_growth": {"left_on_each_nm2": {"Si*": 18, "C2*": 7.4}, "most_limiting_step": "C2H2* → C2H2(g), in the dose and purge of SiH3CH3. Its barrier on the bare face is 2.41 eV. Made ten times faster both ways, it raises the growth a few cycles later from 0.13 to 0.3, the most of 22 tried that pile up no residue. Over the last 20 of 200 more cycles the mean growth is 0.3 with that haste, and 0.13 without."}}, "optB88-vdW": {"outcomes": {"50 °C": "no growth of Mo3Si, with solid C favoured", "75 °C": "self-limited growth, with solid C favoured", "100 °C": "self-limited growth, off the film's composition, with solid C favoured", "125 to 175 °C": "no growth of Mo3Si, with solid C favoured", "200 °C": "self-limited growth, with solid C favoured", "225 to 275 °C": "self-limited growth, off the film's composition, with solid C favoured", "300 to 650 °C": "self-limited growth, off the film's composition, with solid C favoured; a dose converts or removes nearly all of the main solid within reach, so the amounts may depend on that assumed depth"}, "°C": [100, 150, 200, 250, 300, 350, 400], "Mo in a cycle": [0.2, 0.03, 3.2, 2.2, 12, 14, 13], "Si in a cycle": [0.17, 0.058, 1.4, 4.4, 25, 28, 26], "Mo from the precursor alone": [0, 0, 0, 0, 0, 0, 0], "where_the_layer_swings_from_cycle_to_cycle_so_that_the_last_ones'_mean_is_given": "200 °C", "at_50_°C_where_the_cycles_give_no_growth": {"left_on_each_nm2": {"SiCH3*": 6.7, "MoF*": 5.2, "C2*": 0.12}, "most_limiting_step": "MoF* → Mo* + F*, in the dose and purge of SiH3CH3. Its barrier on the bare face is 1.01 eV. Made ten times faster both ways, it raises the growth a few cycles later from 0.015 to 0.14, the most of 13 tried that pile up no residue. Over the last 20 of 200 more cycles the mean growth is 0.13 with that haste, and 0.015 without. It makes a bare adatom, which real growth may not need."}}, "RPBE": {"outcomes": {"50 to 125 °C": "no growth of Mo3Si, with solid C favoured", "150 to 200 °C": "self-limited growth, off the film's composition, with solid C favoured", "225 to 400 °C": "self-limited growth, off the film's composition, with solid C favoured; a dose converts or removes nearly all of the main solid within reach, so the amounts may depend on that assumed depth", "425 to 650 °C": "self-limited growth, off the film's composition; a dose converts or removes nearly all of the main solid within reach, so the amounts may depend on that assumed depth"}, "°C": [100, 150, 200, 250, 300, 350, 400], "Mo in a cycle": [0.0094, 0.31, 3.9, 7.6, 9.2, 9.1, 9.0], "Si in a cycle": [0.11, 0.62, 7.8, 15, 18, 18, 18], "Mo from the precursor alone": [0.0053, 0, 0, 0, 0, -0.005, -0.017], "at_125_°C_where_the_cycles_give_no_growth": {"left_on_each_nm2": {"SiCH3*": 4.3, "Si*": 4.2, "C2*": 0.97, "CH2C*": 0.97}, "most_limiting_step": "MoF6* → MoF5* + F*, in the dose and purge of MoF6. Its barrier on the bare face is 1.03 eV. Made ten times faster both ways, it raises the growth a few cycles later from 0.074 to 0.35, the most of 22 tried that pile up no residue. Over the last 20 of 200 more cycles the mean growth is 0.31 with that haste, and 0.074 without."}}, "rev-vdW-DF2, if every adsorbate crowds every other": {"50 to 75 °C": "no growth of Mo3Si", "125 to 150 °C": "self-limited growth, off the film's composition, with solid C favoured", "175 to 325 °C": "self-limited growth, off the film's composition, with solid C favoured; a dose converts or removes nearly all of the main solid within reach, so the amounts may depend on that assumed depth", "350 °C": "self-limited growth, off the film's composition; a dose converts or removes nearly all of the main solid within reach, so the amounts may depend on that assumed depth", "375 to 525 °C": "no growth of Mo3Si", "550 to 650 °C": "etching; a dose converts or removes nearly all of the main solid within reach, so the amounts may depend on that assumed depth"}, "rev-vdW-DF2, if a metal atom can join or leave the film with one halogen, as at a kink": {"50 to 250 °C": "no growth of Mo3Si, with solid C favoured", "275 to 400 °C": "self-limited growth, off the film's composition, with solid C favoured", "425 to 650 °C": "self-limited growth, off the film's composition, with solid C favoured; a dose converts or removes nearly all of the main solid within reach, so the amounts may depend on that assumed depth"}}, "one_simulated_cycle": {"about": "Cycle 3 of rev-vdW-DF2's simulation at 350 °C, on each nm². Only the largest amounts are given.", "doses": [{"dose": "MoF6", "gases_given_off_less_taken_up": {"SiF2(g)": 4.5, "MoF6(g)": -1.6, "MoF5(g)": 0.18}, "left_after_its_purge": {"Si*": 10, "C2*": 7.4}, "change_in_solids": {"MoSi2(s)": 1.5}}, {"dose": "SiH3CH3", "gases_given_off_less_taken_up": {"H2(g)": 18, "SiH3CH3(g)": -7.5, "C2H2(g)": 3.6, "CH3(g)": 0.21}, "left_after_its_purge": {"Si*": 18, "C2*": 7.4}, "change_in_solids": {}}]}, "simulated_window_up_to_400_°C": {"rev-vdW-DF2": "none", "r²SCAN+rVV10": "none", "optB88-vdW": "none", "RPBE": "none", "agreement": "No functional has one.", "rev-vdW-DF2, if every adsorbate crowds every other": "100 °C", "rev-vdW-DF2, if a metal atom can join or leave the film with one halogen, as at a kink": "none", "self-limited growth, without the window's other conditions": {"rev-vdW-DF2": "275 to 400 °C", "r²SCAN+rVV10": "300 to 400 °C", "optB88-vdW": "75 to 100 and 200 to 400 °C", "RPBE": "150 to 400 °C"}}}